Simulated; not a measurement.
{"formula": "MgZnS2", "space_group": "Pmn2_1", "property": "phonon spectrum", "method": {"name": "harmonic phonons by finite displacements in r²SCAN", "program": "The DFT code for the forces and phonopy 4.13 for the interpolation, with our own scripts for the force constants and sums", "known_error": "In our tests of r²SCAN on insulators without moments, the highest optical frequency at Γ, without any longitudinal shift, was typically 1.3% from the measured one (91 crystals) and the entropy at 298 K 1.2% (62), with nine in ten within about 6 and 4%, but one soft polar mode was 30% too low."}, "notes": ["The force constants are from frozen waves at 10 distinct wavevectors, on a superlattice that is at least 13 Å across.", "The LO–TO splitting is from Born charges and ε∞ found by perturbation theory with r²SCAN.", "The optical frequencies at Γ are without the shift of the longitudinal modes.", "The sums over the modes are given whether or not the crystal survives to each temperature, and leave out anharmonicity and thermal expansion.", "An instability between the calculated wavevectors could be missed, as could a weak one to a uniform strain.", "The Debye temperature is that of a Debye spectrum with the same mean frequency, and can lie far from the usual one, which rests on the sound waves.", "The dispersion's lines are in the reciprocal axes of the conventional cell, and run from Γ up to the wave that doubles the primitive cell. A point with * is interpolated, which is least sure for the lowest branches, and can make a real mode imaginary. At ζ = 0 the longitudinal modes have their shift for that direction.", "Wavevectors q are in the reciprocal axes of the conventional cell.", "The remaining notes are on the crystal's structure and ground state.", "The gap in r²SCAN is typically 20 to 30% too narrow, by our tests."], "structure": {"cell": {"a": 3.906, "b": 6.812, "c": 6.344}, "sites": [["Mg", "2a", 0, 0.0871, 0], ["Zn", "2a", 0, 0.4197, 0.4992], ["S", "2a", 0, 0.0943, 0.6158], ["S", "2a", 0, 0.427, 0.1282]], "relaxed_in": "r²SCAN", "starting_structure": "a calculated one from the Alexandria database"}, "values": {"has_imaginary_modes": false, "highest_frequency_cm-1": 416, "optical_frequencies_at_gamma_cm-1": [77, 78, 78, 111, 112, 134, 209, 210, 258, 261, 270, 273, 293, 300, 318, 343, 348, 348, 352, 353, 353], "highest_longitudinal_frequency_at_gamma_cm-1": 416, "frequencies_at_zone_boundary_cm-1": {"q = (0, 1/2, 0)": [51, 59, 65, 77, 89, 112, 112, 123, 149, 163, 213, 250, 261, 273, 274, 287, 306, 315, 339, 342, 352, 353, 377, 415], "q = (0, 0, 1/2)": [61, 61, 61, 61, 94, 94, 99, 99, 154, 154, 235, 235, 267, 267, 298, 298, 314, 314, 347, 347, 352, 352, 384, 384], "q = (0, 1/2, 1/2)": [75, 75, 88, 88, 98, 98, 110, 110, 166, 166, 210, 210, 266, 266, 293, 293, 307, 307, 352, 352, 358, 358, 392, 392], "q = (1/2, 1/2, 0)": [76, 76, 101, 101, 109, 109, 149, 149, 196, 196, 251, 251, 281, 281, 295, 295, 308, 308, 340, 340, 355, 355, 359, 359], "q = (1/2, 0, 1/2)": [83, 83, 90, 90, 118, 118, 142, 142, 200, 200, 259, 259, 281, 281, 292, 292, 306, 306, 346, 346, 357, 357, 362, 362], "q = (1/2, 1/2, 1/2)": [86, 86, 89, 89, 103, 103, 108, 108, 210, 210, 262, 262, 287, 287, 299, 299, 308, 308, 349, 349, 350, 350, 359, 359], "q = (1/2, 0, 0)": [100, 100, 103, 103, 132, 132, 154, 154, 183, 183, 244, 244, 281, 281, 290, 290, 307, 307, 337, 337, 355, 355, 368, 368]}, "dispersion_cm-1": {"(ζ, 0, 0)": {"ζ = 0": [0, 0, 0, 77, 78, 78, 111, 112, 134, 209, 210, 258, 270, 273, 288, 293, 300, 318, 343, 348, 348, 353, 353, 407], "ζ = 1/8*": [29, 31, 60, 84, 90, 100, 114, 130, 134, 206, 207, 254, 272, 277, 292, 292, 300, 316, 342, 346, 346, 349, 358, 405], "ζ = 1/4*": [58, 62, 97, 104, 106, 121, 134, 138, 161, 198, 207, 251, 275, 278, 295, 295, 302, 314, 339, 343, 345, 346, 364, 398], "ζ = 3/8*": [83, 87, 106, 108, 125, 134, 136, 165, 168, 193, 222, 254, 272, 286, 291, 292, 304, 312, 337, 339, 349, 350, 364, 384], "ζ = 1/2": [100, 100, 103, 103, 132, 132, 154, 154, 183, 183, 244, 244, 281, 281, 290, 290, 307, 307, 337, 337, 355, 355, 368, 368]}, "(0, ζ, 0)": {"ζ = 0": [0, 0, 0, 77, 78, 78, 111, 112, 135, 209, 214, 261, 265, 270, 273, 296, 300, 320, 343, 348, 352, 353, 353, 416], "ζ = 1/8*": [16, 17, 37, 75, 80, 85, 108, 111, 137, 202, 216, 261, 263, 272, 273, 293, 301, 319, 342, 345, 352, 353, 359, 416], "ζ = 1/4*": [32, 33, 71, 72, 84, 98, 101, 112, 141, 189, 216, 258, 261, 273, 274, 289, 303, 316, 341, 344, 352, 353, 367, 415], "ζ = 3/8*": [45, 49, 68, 85, 88, 100, 112, 116, 145, 174, 214, 253, 261, 273, 274, 287, 305, 315, 339, 343, 352, 353, 374, 415], "ζ = 1/2": [51, 59, 65, 77, 89, 112, 112, 123, 149, 163, 213, 250, 261, 273, 274, 287, 306, 315, 339, 342, 352, 353, 377, 415]}, "(0, 0, ζ)": {"ζ = 0": [0, 0, 0, 77, 78, 78, 111, 112, 134, 209, 210, 258, 261, 273, 285, 293, 314, 318, 347, 348, 353, 353, 353, 401], "ζ = 1/8*": [17, 17, 42, 76, 77, 80, 108, 110, 130, 208, 214, 251, 261, 273, 286, 297, 315, 318, 347, 348, 352, 353, 356, 400], "ζ = 1/4*": [34, 34, 74, 74, 79, 85, 103, 108, 118, 199, 223, 242, 263, 271, 288, 301, 315, 316, 347, 348, 352, 353, 365, 397], "ζ = 3/8*": [49, 49, 69, 69, 89, 92, 104, 105, 123, 180, 231, 237, 264, 269, 292, 302, 314, 314, 347, 348, 352, 353, 375, 392], "ζ = 1/2": [61, 61, 61, 61, 94, 94, 99, 99, 154, 154, 235, 235, 267, 267, 298, 298, 314, 314, 347, 347, 352, 352, 384, 384]}}, "density_of_states": {"bin_width_cm-1": 25, "percent_of_modes": [0, 1, 4, 13, 10, 5, 3, 4, 3, 4, 6, 13, 8, 8, 12, 4, 1]}, "mean_frequency_cm-1": 230, "mean_frequency_by_element_cm-1": {"Mg": 266, "Zn": 144, "S": 255}, "debye_temperature_of_the_mean_frequency_K": 441, "widest_gap_cm-1": 14, "branch_groups": [{"branches": 18, "range_cm-1": [0, 320], "kinetic_energy_percent": {"S": 51, "Zn": 33, "Mg": 16}}, {"branches": 6, "range_cm-1": [334, 416], "kinetic_energy_percent": {"Mg": 53, "S": 46}}], "zero_point_energy_meV_per_atom": 42.8, "vibrational_free_energy_meV_per_atom": {"50 K": 42, "100 K": 40, "200 K": 26, "298 K": 2, "600 K": -112, "1000 K": -322}, "vibrational_entropy_J_per_K_mol_atoms": {"50 K": 2.4, "100 K": 8.1, "200 K": 19.0, "298 K": 27.4, "600 K": 43.7, "1000 K": 56.2}, "isochoric_heat_capacity_J_per_K_mol_atoms": {"50 K": 5.1, "100 K": 11.8, "200 K": 19.5, "298 K": 22.2, "600 K": 24.2, "1000 K": 24.7}, "isochoric_specific_heat_at_298_K_J_per_g_K": 0.576, "mean_on_site_force_constant_N_per_m": {"Mg": 119, "Zn": 103, "S": 140}, "rms_displacement_along_one_axis_at_298_K_Å": {"Mg": 0.11, "Zn": 0.107, "S": 0.098}, "rms_displacement_along_one_axis_at_0_K_Å": {"Mg": 0.059, "Zn": 0.048, "S": 0.052}, "rms_displacement_by_axis_at_298_K_Å": {"Mg": {"a": 0.108, "b": 0.106, "c": 0.115}, "Zn": {"a": 0.107, "b": 0.108, "c": 0.107}, "S": {"a": 0.098, "b": 0.097, "c": 0.1}}}, "ground_state": {"method": "r²SCAN", "program": "dft", "energy_above_hull_meV_per_atom": 26, "magnetic_order": "none"}, "notes_on_the_results": {"notes": ["The zone's boundary is listed only where a wave doubles the cell. The softest mode there has 71% of its kinetic energy on Zn and 29% on S, and moves the atoms mostly along a. Zn moves furthest."]}, "run_times": {"this_property": ["r²SCAN single point, 17 runs (8 atoms, 128 k-points): 11 to 16 s each on 4 vCPUs (AMD EPYC), summing to 3.9 min.", "r²SCAN single point, 72 runs: from 7 s (16 atoms, 64 k-points) to 22 s (32 atoms, 32 k-points) on 16 vCPUs, summing to 14 min.", "r²SCAN DFPT permittivity and Born charges with their ground state (8 atoms, 54 k-points, further k-points of its own for the field's response): 34 s on 4 vCPUs (AMD EPYC).", "phonopy, phonon spectrum and thermal properties from given force constants (8 atoms): 3 s on 4 vCPUs (AMD EPYC).", "phonopy, phonon density of states from given force constants (8 atoms): 2 s on 4 vCPUs (AMD EPYC).", "phonopy, phonon dispersion from given force constants (8 atoms): 2 s on 4 vCPUs (AMD EPYC).", "Together these used 4.2 vCPU-hours."]}}